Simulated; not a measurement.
{"formula": "V2W3Mo3", "space_group": "Immm", "property": "orbital make-up of the electronic states", "method": {"name": "r²SCAN, with Löwdin's projections of the states", "program": "our DFT code", "known_error": "In our tests on 61 crystals, our DFT code and VASP agreed within 0.05 eV on a centre and 1 point on a share nine times in ten, but another choice of orbitals often changes a share by 10 to 60% of itself, and typically moves a centre by 0.1 eV, or by 0.3 for an early metal's d and 0.7 for a metal's p."}, "notes": ["Our DFT code projects the states on free atoms' orbitals, made orthogonal by Löwdin's method, and our own script averages over energy, so counts and shares are approximate.", "A shell's centre is the mean energy of the middle 80% of its filled states, over all its element's atoms, and its marks are the means around their 10% and 90% points. Its count includes its share of the bonds, so a formally empty shell has one too.", "Energies are from the Fermi level, and states are counted down to −17 eV. A shell may have gaps between its marks, so its centre is a mean and needn't be a level. Weight in a distant band can pull a mark far out, and the centre too.", "Densities of states are of both spins, and are converged to about 5%, except beside narrow peaks and in dips. Those at the Fermi level are averaged over about 0.1 eV, so beside a steep edge they take in its tail.", "The rest of the states lies in shells that aren't named, such as most elements' outer s, or in no orbital, as between the atoms. Most metals' empty p shells aren't projected on, so their neighbours' counts and shares take in part of that weight.", "These states are calculated without spin–orbit coupling, which would split W 5d."], "values": {"filled_shells": {"V 3d": {"electrons_per_atom": 3.9, "centre_eV": -1.57, "lower_mark_eV": -3.5, "upper_mark_eV": -0.4}, "W 5d": {"electrons_per_atom": 4.9, "centre_eV": -2.8, "lower_mark_eV": -4.7, "upper_mark_eV": -1.0}, "Mo 4d": {"electrons_per_atom": 5.3, "centre_eV": -2.78, "lower_mark_eV": -4.8, "upper_mark_eV": -1.0}}, "states_at_the_fermi_level_per_eV_per_atom": 0.48, "mean_states_per_eV_per_atom_in_ranges_from_the_fermi_level": {"−1.5 to 0 eV": 0.97, "−0.3 to 0 eV": 0.54, "0 to 0.3 eV": 0.45, "0 to 1.5 eV": 0.65}, "shares_at_the_fermi_level_percent": {"V 3d": 34, "Mo 4d": 25, "W 5d": 23, "the rest": 18}, "states_at_the_fermi_level_per_eV_per_atom_of_its_element": {"V 3d": 0.65, "W 5d": 0.29, "Mo 4d": 0.31}}, "structure": {"cell": {"a": 3.118, "b": 4.452, "c": 17.449}, "sites": [["V", "4i", 0, 0, 0.2491], ["W", "2a", 0, 0, 0], ["W", "4j", 0.5, 0, 0.3716], ["Mo", "2c", 0.5, 0.5, 0], ["Mo", "4j", 0.5, 0, 0.1283]], "relaxed_in": "r²SCAN", "starting_structure": "a calculated one from the Alexandria database"}, "ground_state": {"method": "r²SCAN", "program": "our DFT code", "energy_above_hull_meV_per_atom": 38, "magnetic_order": "none"}, "notes_on_the_results": {"notes": ["Within 1.5 eV of the Fermi level the density of states, per eV and atom and averaged over about 0.1 eV, is highest (1.55) at the lower end of that range. Within 1.5 eV of the Fermi level it is lowest (0.44) at +0.10 eV."]}, "run_times": {"this_property": ["Our DFT code, r²SCAN single point with density of states (8 atoms, 12×12×12 k-mesh, 21×21×21 k-mesh for the density of states): 59 s on 16 vCPUs (AMD EPYC)."]}}